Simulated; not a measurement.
{"formula": "C13H18N2O", "space_group": "P2_1", "property": "band gap", "method": {"name": "HSE06, without phonons or spin–orbit coupling, but for the values that name the coupling", "program": "dft", "known_error": "In our tests on crystals of molecules or rare-gas atoms, HSE06's gap was 2 to 4.6 eV narrower than our G₀W₀'s and 3.8 narrower than one measured band gap, though 0.3 above one edge of absorption."}, "notes": ["HSE06's band edges were sought on its k-mesh, at points where the ground state's bands lie at or near their edges, and where its own levels pointed to a narrower gap. So a place that symmetry doesn't fix is usually taken from those bands, and is only rough.", "Coordinates of k are in the reciprocal axes of the conventional cell."], "values": {"band_gap_eV": 4.45, "gap_type": "direct", "valence_top_at": "near k = (0.37, 0, −0.54)", "conduction_bottom_at": "near k = (0.37, 0, −0.54)", "least_direct_gap_eV": 4.45, "band_gap_with_spin_orbit_eV": 4.45}, "structure": {"cell": {"a": 5.859, "b": 6.782, "c": 13.863, "beta": 95.72}, "sites": [["C", "2a", 0.0135, -0.0046, 0.141], ["C", "2a", 0.0467, 0.5, 0.7526], ["C", "2a", 0.068, 0.8617, 0.4121], ["C", "2a", 0.1034, 0.3237, 0.3075], ["C", "2a", 0.1262, 0.8922, 0.3177], ["C", "2a", 0.178, 0.8859, 0.9155], ["C", "2a", 0.2008, 0.5202, 0.9284], ["C", "2a", 0.216, 0.7653, 0.4809], ["C", "2a", 0.2926, 0.9494, 0.8264], ["C", "2a", 0.3048, 0.7902, 0.7491], ["C", "2a", 0.338, 0.8244, 0.2941], ["C", "2a", 0.4277, 0.6985, 0.4566], ["C", "2a", 0.4878, 0.7289, 0.3635], ["H", "2a", -0.007, 0.8717, 0.8987], ["H", "2a", 0.0957, 0.4155, 0.5687], ["H", "2a", 0.0788, 0.8496, 0.1248], ["H", "2a", 0.0516, 0.4511, 0.3485], ["H", "2a", 0.1464, 0.1041, 0.1301], ["H", "2a", 0.166, 0.7402, 0.5532], ["H", "2a", 0.1783, 0.3813, 0.2433], ["H", "2a", 0.2004, 0.0791, 0.7959], ["H", "2a", 0.2088, 0.4191, 0.7521], ["H", "2a", 0.2062, 1.0007, 0.9705], ["H", "2a", 0.2394, 0.2474, 0.3523], ["H", "2a", 0.3791, 0.8581, 0.6875], ["H", "2a", 0.3887, 0.8445, 0.2216], ["H", "2a", 0.3472, 0.1782, 0.6555], ["H", "2a", 0.4253, 0.675, 0.7761], ["H", "2a", 0.4241, 0.7142, 0.9963], ["H", "2a", 0.4682, 0.9985, 0.8489], ["H", "2a", 0.4558, 0.1221, 0.4903], ["O", "2a", 0.3125, 0.3718, 0.9565], ["N", "2a", 0.0909, 0.6938, 0.7133], ["N", "2a", 0.2683, 0.702, 0.9571]], "relaxed_in": "r²SCAN+rVV10", "starting_structure": "a measured one from the Crystallography Open Database"}, "ground_state": {"method": "r²SCAN+rVV10", "program": "dft", "energy_above_hull_meV_per_atom": 138, "band_gap_eV": 3.4, "magnetic_order": "none"}, "notes_on_the_results": {"notes": ["The valence bands are as high at the zone-boundary point k = (0.5, 0, −0.5), to within 0.01 eV.", "Spin–orbit coupling doesn't change the gap in r²SCAN on this structure, and so is taken not to change HSE06's.", "The remaining notes are on the crystal's structure and ground state.", "Its volume ends 5% smaller than in the measured structure from which it began. The calculation leaves out thermal and zero-point expansion."]}, "run_times": {"this_property": ["HSE06 single point with band energies (68 atoms, 18 k-points, bands at 7 k-points): 58 s on 16 vCPUs (Intel Xeon).", "r²SCAN single point, 2 runs (68 atoms): 13 s (24 k-points) and 21 s (72 k-points) on 16 vCPUs (Intel Xeon).", "r²SCAN single point with band energies, 3 runs (68 atoms, 24 k-points): from 18 s (bands at 10 k-points) to 41 s (bands at 56 k-points) on 16 vCPUs (Intel Xeon), summing to 97 s.", "r²SCAN+SOC single point with band energies (68 atoms, 24 k-points, with a search for the band edges over many further k-points): 3.7 min on 16 vCPUs (Intel Xeon).", "Together these used 1.8 vCPU-hours.", "Of these, the runs added for a study of the band edges with spin–orbit coupling (methods run: r²SCAN, r²SCAN+SOC) used 95 vCPU-minutes.", "A calculation may also rest on runs that weren't added for it."]}}